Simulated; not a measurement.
{"material": "amorphous Ti₀.₇Sc₀.₃O₁.₁₃N₀.₄₈ on GaN", "family": "amorphous insulators on GaN and silicon carbide", "design": {"channel": "GaN", "host": "Ti", "guest": "Sc", "share": 0.3, "nitrogen": 0.3}, "what": "one periodic stack of amorphous Ti₀.₇Sc₀.₃O₁.₁₃N₀.₄₈ and GaN(0001), with two interfaces", "formula": "Ga120Sc13Ti30H18N143O54", "method": "Quenched from the melt with the learned potential PET-MAD, and partly relaxed in r²SCAN with the channel's inner planes held. The barriers use this stack's line-up, HSE06 edges for the channel, and dielectric-dependent PBE0 edges for the vibrating glass. The channel is two mirrored halves, whose backs are capped with hydrogen and face each other across a gap.", "check_against_measurements": {"summary": "Barriers for holes were compared with 18 photoemission values from three groups, mostly of simple oxides on GaN. A change of insulator within one group's values was 0.63 eV off, against 1.03 eV for predicting no change, but among the metal oxides alone it was hardly better than predicting no change. Barriers for electrons failed the same check (1.6 eV off, no better than no change), and oxynitrides, the interface's own dipole and the other properties are unchecked.", "properties": {"barrier for holes": {"bar": "missed, with an error in a change of 0.63 eV, where 0.5 was allowed and predicting no change gives 1.03", "least_change_taken_as_resolved": "0.65 eV"}}, "failed": {"barrier for electrons": "an error in a change of 1.63 eV, against a bar of 0.50 and 1.60 for predicting no change"}}, "known_limit": "Against 12 measured cases on GaN and SiC, ten of this method's conduction edges were within about 0.8 eV, as often high as low. MgO's was about 3 eV too low, and that of an oxide of Al and Ti 1.5 eV too high. So a change in the barrier for electrons between insulators was no better than predicting none.", "caveats": ["By our own rule, a cell is partly crystallised if its cations' strongest Bragg peak is over half a perfect crystal's. Glassy ones have 0.15 to 0.4 of it, and some lie between.", "The hybrid's gaps of these glasses can miss those of real films by about 2 eV either way. Silica's is 9.9 eV against a measured 8.9 (Afanas'ev and Stesmans, 2000), and MgO's barriers on GaN are 2.3 eV for holes and 0.1 for electrons, against a measured 1.2 and 2.8 (Supardan and colleagues, 2019)."], "against_photoemission": "This very pair wasn't compared. In the check's TiO₂ on GaN, the insulator's conduction edge over the channel's valence edge is 0.53 eV above one group's measured value, and the barrier for holes is 0.34 eV above one group's measured value. Nitrogen moves the valence edge, and this design may miss by another amount.", "quench_ps": 13.8, "partly_crystallised": false, "strongest_bragg_peak_of_the_cations": 0.34, "barriers_ev": {"electrons": 0.024, "holes": 0.136}, "r2scan_gap_at_one_k_point_ev": 1.941, "largest_force_left_ev_angstrom": 0.079, "structure_from_learned_potential": {"lattice_angstrom": [[9.567, 5.524, 0.0], [-9.567, 5.524, 0.0], [0.0, 0.0, 43.995]], "sites_fractional": [["Ga", 0.9979, 0.5051, 0.6359], ["Ga", 0.1677, 0.8375, 0.6366], ["Ga", 0.0025, 0.0023, 0.6382], ["Ga", 0.164, 0.339, 0.6389], ["Ga", 0.3335, 0.6722, 0.636], ["Ga", 0.3374, 0.1691, 0.6394], ["Ga", 0.498, 0.501, 0.6369], ["Ga", 0.6687, 0.8396, 0.6372], ["Ga", 0.4996, 0.0033, 0.6404], ["Ga", 0.6683, 0.3368, 0.6366], ["Ga", 0.8317, 0.6719, 0.6377], ["Ga", 0.8346, 0.1712, 0.6382], ["N", 0.1661, 0.6702, 0.6227], ["N", 0.3364, 0.0039, 0.6231], ["N", 0.1695, 0.1717, 0.6253], ["N", 0.3317, 0.5035, 0.6225], ["N", 0.5023, 0.8393, 0.6235], ["N", 0.4998, 0.3345, 0.6234], ["N", 0.664, 0.6704, 0.6233], ["N", 0.8374, 0.0052, 0.6236], ["N", 0.6666, 0.1681, 0.6238], ["N", 0.8312, 0.5053, 0.6222], ["N", 0.9999, 0.8359, 0.6227], ["N", 0.9982, 0.3372, 0.6225], ["Ga", 0.1665, 0.6671, 0.5782], ["Ga", 0.3346, 0.001, 0.579], ["Ga", 0.1675, 0.1676, 0.5797], ["Ga", 0.3327, 0.5, 0.5786], ["Ga", 0.5007, 0.8347, 0.5789], ["Ga", 0.4995, 0.333, 0.5788], ["Ga", 0.6663, 0.6671, 0.5787], ["Ga", 0.8344, 0.0011, 0.5789], ["Ga", 0.6665, 0.1663, 0.5792], ["Ga", 0.8328, 0.5007, 0.5783], ["Ga", 0.9999, 0.8335, 0.5786], ["Ga", 0.9999, 0.3334, 0.5786], ["N", 0.0, 0.5, 0.5642], ["N", 0.1667, 0.8333, 0.5642], ["N", 0.0, 0.0, 0.5642], ["N", 0.1667, 0.3333, 0.5642], ["N", 0.3333, 0.6667, 0.5642], ["N", 0.3333, 0.1667, 0.5642], ["N", 0.5, 0.5, 0.5642], ["N", 0.6667, 0.8333, 0.5642], ["N", 0.5, 0.0, 0.5642], ["N", 0.6667, 0.3333, 0.5642], ["N", 0.8333, 0.6667, 0.5642], ["N", 0.8333, 0.1667, 0.5642], ["Ga", 0.0, 0.5, 0.5197], ["Ga", 0.1667, 0.8333, 0.5197], ["Ga", 0.0, 0.0, 0.5197], ["Ga", 0.1667, 0.3333, 0.5197], ["Ga", 0.3333, 0.6667, 0.5197], ["Ga", 0.3333, 0.1667, 0.5197], ["Ga", 0.5, 0.5, 0.5197], ["Ga", 0.6667, 0.8333, 0.5197], ["Ga", 0.5, 0.0, 0.5197], ["Ga", 0.6667, 0.3333, 0.5197], ["Ga", 0.8333, 0.6667, 0.5197], ["Ga", 0.8333, 0.1667, 0.5197], ["N", 0.1667, 0.6667, 0.5051], ["N", 0.3333, 1.0, 0.5051], ["N", 0.1667, 0.1667, 0.5051], ["N", 0.3333, 0.5, 0.5051], ["N", 0.5, 0.8333, 0.5051], ["N", 0.5, 0.3333, 0.5051], ["N", 0.6667, 0.6667, 0.5051], ["N", 0.8333, 1.0, 0.5051], ["N", 0.6667, 0.1667, 0.5051], ["N", 0.8333, 0.5, 0.5051], ["N", 0.0, 0.8333, 0.5051], ["N", 1.0, 0.3333, 0.5051], ["Ga", 0.1667, 0.6667, 0.4607], ["Ga", 0.3333, 1.0, 0.4607], ["Ga", 0.1667, 0.1667, 0.4607], ["Ga", 0.3333, 0.5, 0.4607], ["Ga", 0.5, 0.8333, 0.4607], ["Ga", 0.5, 0.3333, 0.4607], ["Ga", 0.6667, 0.6667, 0.4607], ["Ga", 0.8333, 1.0, 0.4607], ["Ga", 0.6667, 0.1667, 0.4607], ["Ga", 0.8333, 0.5, 0.4607], ["Ga", 0.0, 0.8333, 0.4607], ["Ga", 1.0, 0.3333, 0.4607], ["N", 0.0, 0.5, 0.4461], ["N", 0.1667, 0.8333, 0.4461], ["N", 0.0, 0.0, 0.4461], ["N", 0.1667, 0.3333, 0.4461], ["N", 0.3333, 0.6667, 0.4461], ["N", 0.3333, 0.1667, 0.4461], ["N", 0.5, 0.5, 0.4461], ["N", 0.6667, 0.8333, 0.4461], ["N", 0.5, 0.0, 0.4461], ["N", 0.6667, 0.3333, 0.4461], ["N", 0.8333, 0.6667, 0.4461], ["N", 0.8333, 0.1667, 0.4461], ["Ga", 0.0, 0.5, 0.4016], ["Ga", 0.1667, 0.8333, 0.4016], ["Ga", 0.0, 0.0, 0.4016], ["Ga", 0.1667, 0.3333, 0.4016], ["Ga", 0.3333, 0.6667, 0.4016], ["Ga", 0.3333, 0.1667, 0.4016], ["Ga", 0.5, 0.5, 0.4016], ["Ga", 0.6667, 0.8333, 0.4016], ["Ga", 0.5, 0.0, 0.4016], ["Ga", 0.6667, 0.3333, 0.4016], ["Ga", 0.8333, 0.6667, 0.4016], ["Ga", 0.8333, 0.1667, 0.4016], ["N", 0.1667, 0.6667, 0.3871], ["N", 0.3333, 1.0, 0.3871], ["N", 0.1667, 0.1667, 0.3871], ["N", 0.3333, 0.5, 0.3871], ["N", 0.5, 0.8333, 0.3871], ["N", 0.5, 0.3333, 0.3871], ["N", 0.6667, 0.6667, 0.3871], ["N", 0.8333, 1.0, 0.3871], ["N", 0.6667, 0.1667, 0.3871], ["N", 0.8333, 0.5, 0.3871], ["N", 0.0, 0.8333, 0.3871], ["N", 1.0, 0.3333, 0.3871], ["H", 0.3333, 1.0, 0.3639], ["H", 0.1667, 0.1667, 0.3639], ["H", 0.3333, 0.5, 0.3639], ["H", 0.5, 0.8333, 0.3639], ["H", 0.6667, 0.6667, 0.3639], ["H", 0.6667, 0.1667, 0.3639], ["H", 0.8333, 0.5, 0.3639], ["H", 0.0, 0.8333, 0.3639], ["H", 1.0, 0.3333, 0.3639], ["Ga", 0.9963, 0.501, 0.9981], ["Ga", 0.1485, 0.8224, 0.999], ["Ga", 0.9994, 0.0028, 0.0018], ["Ga", 0.1651, 0.3353, 0.0003], ["Ga", 0.3329, 0.6661, 0.0005], ["Ga", 0.331, 0.1707, 0.9985], ["Ga", 0.5103, 0.5037, 0.9996], ["Ga", 0.6695, 0.8321, 0.0014], ["Ga", 0.4967, 0.9963, 0.0022], ["Ga", 0.6657, 0.3313, 0.9992], ["Ga", 0.8577, 0.6773, 0.9994], ["Ga", 0.83, 0.1654, 0.0006], ["N", 0.165, 0.6636, 0.0145], ["N", 0.3249, 0.9961, 0.0117], ["N", 0.1668, 0.1709, 0.015], ["N", 0.338, 0.4988, 0.0136], ["N", 0.5019, 0.831, 0.0155], ["N", 0.5007, 0.3334, 0.0141], ["N", 0.6784, 0.6681, 0.0134], ["N", 0.8313, 0.0015, 0.0154], ["N", 0.6642, 0.166, 0.0148], ["N", 0.8298, 0.4976, 0.0142], ["N", 0.0019, 0.8453, 0.0184], ["N", 0.9977, 0.3332, 0.0138], ["Ga", 0.1661, 0.6661, 0.0587], ["Ga", 0.3307, 0.9991, 0.058], ["Ga", 0.1668, 0.1671, 0.0591], ["Ga", 0.3341, 0.4997, 0.0586], ["Ga", 0.5003, 0.8327, 0.0595], ["Ga", 0.5003, 0.3334, 0.0586], ["Ga", 0.6691, 0.6667, 0.0585], ["Ga", 0.8334, 0.0003, 0.0594], ["Ga", 0.6669, 0.1673, 0.0592], ["Ga", 0.8329, 0.4997, 0.0586], ["Ga", 0.0001, 0.8345, 0.0607], ["Ga", 0.9999, 0.3338, 0.0586], ["N", 0.0, 0.5, 0.0736], ["N", 0.1667, 0.8333, 0.0736], ["N", 0.0, 0.0, 0.0736], ["N", 0.1667, 0.3333, 0.0736], ["N", 0.3333, 0.6667, 0.0736], ["N", 0.3333, 0.1667, 0.0736], ["N", 0.5, 0.5, 0.0736], ["N", 0.6667, 0.8333, 0.0736], ["N", 0.5, 0.0, 0.0736], ["N", 0.6667, 0.3333, 0.0736], ["N", 0.8333, 0.6667, 0.0736], ["N", 0.8333, 0.1667, 0.0736], ["Ga", 0.0, 0.5, 0.1181], ["Ga", 0.1667, 0.8333, 0.1181], ["Ga", 0.0, 0.0, 0.1181], ["Ga", 0.1667, 0.3333, 0.1181], ["Ga", 0.3333, 0.6667, 0.1181], ["Ga", 0.3333, 0.1667, 0.1181], ["Ga", 0.5, 0.5, 0.1181], ["Ga", 0.6667, 0.8333, 0.1181], ["Ga", 0.5, 0.0, 0.1181], ["Ga", 0.6667, 0.3333, 0.1181], ["Ga", 0.8333, 0.6667, 0.1181], ["Ga", 0.8333, 0.1667, 0.1181], ["N", 0.1667, 0.6667, 0.1326], ["N", 0.3333, 1.0, 0.1326], ["N", 0.1667, 0.1667, 0.1326], ["N", 0.3333, 0.5, 0.1326], ["N", 0.5, 0.8333, 0.1326], ["N", 0.5, 0.3333, 0.1326], ["N", 0.6667, 0.6667, 0.1326], ["N", 0.8333, 1.0, 0.1326], ["N", 0.6667, 0.1667, 0.1326], ["N", 0.8333, 0.5, 0.1326], ["N", 0.0, 0.8333, 0.1326], ["N", 1.0, 0.3333, 0.1326], ["Ga", 0.1667, 0.6667, 0.1771], ["Ga", 0.3333, 1.0, 0.1771], ["Ga", 0.1667, 0.1667, 0.1771], ["Ga", 0.3333, 0.5, 0.1771], ["Ga", 0.5, 0.8333, 0.1771], ["Ga", 0.5, 0.3333, 0.1771], ["Ga", 0.6667, 0.6667, 0.1771], ["Ga", 0.8333, 1.0, 0.1771], ["Ga", 0.6667, 0.1667, 0.1771], ["Ga", 0.8333, 0.5, 0.1771], ["Ga", 0.0, 0.8333, 0.1771], ["Ga", 1.0, 0.3333, 0.1771], ["N", 0.0, 0.5, 0.1917], ["N", 0.1667, 0.8333, 0.1917], ["N", 0.0, 0.0, 0.1917], ["N", 0.1667, 0.3333, 0.1917], ["N", 0.3333, 0.6667, 0.1917], ["N", 0.3333, 0.1667, 0.1917], ["N", 0.5, 0.5, 0.1917], ["N", 0.6667, 0.8333, 0.1917], ["N", 0.5, 0.0, 0.1917], ["N", 0.6667, 0.3333, 0.1917], ["N", 0.8333, 0.6667, 0.1917], ["N", 0.8333, 0.1667, 0.1917], ["Ga", 0.0, 0.5, 0.2361], ["Ga", 0.1667, 0.8333, 0.2361], ["Ga", 0.0, 0.0, 0.2361], ["Ga", 0.1667, 0.3333, 0.2361], ["Ga", 0.3333, 0.6667, 0.2361], ["Ga", 0.3333, 0.1667, 0.2361], ["Ga", 0.5, 0.5, 0.2361], ["Ga", 0.6667, 0.8333, 0.2361], ["Ga", 0.5, 0.0, 0.2361], ["Ga", 0.6667, 0.3333, 0.2361], ["Ga", 0.8333, 0.6667, 0.2361], ["Ga", 0.8333, 0.1667, 0.2361], ["N", 0.1667, 0.6667, 0.2507], ["N", 0.3333, 1.0, 0.2507], ["N", 0.1667, 0.1667, 0.2507], ["N", 0.3333, 0.5, 0.2507], ["N", 0.5, 0.8333, 0.2507], ["N", 0.5, 0.3333, 0.2507], ["N", 0.6667, 0.6667, 0.2507], ["N", 0.8333, 1.0, 0.2507], ["N", 0.6667, 0.1667, 0.2507], ["N", 0.8333, 0.5, 0.2507], ["N", 0.0, 0.8333, 0.2507], ["N", 1.0, 0.3333, 0.2507], ["H", 0.3333, 1.0, 0.2739], ["H", 0.1667, 0.1667, 0.2739], ["H", 0.3333, 0.5, 0.2739], ["H", 0.5, 0.8333, 0.2739], ["H", 0.6667, 0.6667, 0.2739], ["H", 0.6667, 0.1667, 0.2739], ["H", 0.8333, 0.5, 0.2739], ["H", 0.0, 0.8333, 0.2739], ["H", 1.0, 0.3333, 0.2739], ["O", 0.8496, 0.1873, 0.6805], ["Ti", 0.7736, 0.2085, 0.8656], ["O", 0.3446, 0.145, 0.6824], ["Ti", 0.3313, 0.517, 0.6934], ["N", 0.7922, 0.627, 0.9176], ["N", 0.4273, 0.232, 0.8291], ["Ti", 0.8204, 0.515, 0.6979], ["Ti", 0.4907, 0.2845, 0.9327], ["N", 0.0114, 0.2878, 0.74], ["Ti", 0.6186, 0.9655, 0.7071], ["Ti", 0.693, 0.6572, 0.8265], ["N", 0.0068, 0.7233, 0.9679], ["Sc", 0.3523, 0.5089, 0.9382], ["Sc", 0.8253, 0.7506, 0.7642], ["N", 0.3422, 0.6659, 0.9582], ["O", 0.2504, 0.4358, 0.8982], ["O", 0.24, 0.4873, 0.8375], ["Ti", 0.8405, 0.001, 0.9358], ["Ti", 0.3683, 0.5488, 0.8694], ["Ti", 0.276, 0.9777, 0.8996], ["N", 0.3683, 0.5104, 0.7354], ["O", 0.4578, 0.1208, 0.7561], ["O", 0.1278, 0.0116, 0.7916], ["Sc", 0.3299, 0.3514, 0.8168], ["O", 0.9899, 0.1627, 0.9113], ["Ti", 0.1843, 0.4765, 0.7626], ["O", 0.9504, 0.4556, 0.9575], ["N", 0.0787, 0.5085, 0.7923], ["O", 0.7027, 0.8762, 0.6802], ["Ti", 0.9601, 0.6231, 0.9323], ["O", 0.6744, 0.3507, 0.6793], ["Ti", 0.5538, 0.3547, 0.8553], ["O", 0.3657, 0.9042, 0.7988], ["Sc", 0.0392, 0.318, 0.822], ["O", 0.5704, 0.3674, 0.7323], ["O", 0.8946, 0.3713, 0.8436], ["O", 0.1423, 0.5935, 0.7349], ["O", 0.1837, 0.8536, 0.6783], ["O", 0.6373, 0.6342, 0.7872], ["O", 0.1726, 0.3184, 0.7867], ["O", 0.8038, 0.2617, 0.9052], ["O", 0.3582, 0.6255, 0.7837], ["O", 0.1589, 0.2305, 0.8442], ["O", 0.5007, 0.3708, 0.8968], ["O", 0.896, 0.1365, 0.8526], ["Ti", 0.5719, 0.8465, 0.8753], ["Ti", 0.8352, 0.2479, 0.7601], ["Sc", 0.4671, 0.0623, 0.8335], ["N", 0.4699, 0.8342, 0.7355], ["O", 0.8503, 0.8503, 0.8064], ["N", 0.9955, 0.0235, 0.9586], ["Ti", 0.8997, 0.5278, 0.821], ["O", 0.6234, 0.006, 0.8491], ["Sc", 0.5406, 0.1904, 0.7087], ["O", 0.3373, 0.6804, 0.6787], ["N", 0.2006, 0.9034, 0.7338], ["O", 0.8047, 0.8643, 0.9054], ["O", 0.2887, 0.9653, 0.8601], ["O", 0.4336, 0.3587, 0.7791], ["O", 0.1, 0.6821, 0.8392], ["O", 0.8912, 0.1503, 0.7907], ["Sc", 0.0318, 0.8504, 0.8221], ["Ti", 0.666, 0.6861, 0.9289], ["O", 0.8036, 0.1369, 0.9576], ["O", 0.1851, 0.1035, 0.9016], ["Ti", 0.1475, 0.168, 0.9386], ["O", 0.6093, 0.8796, 0.786], ["N", 0.2335, 0.1603, 0.7367], ["O", 0.5123, 0.9831, 0.9606], ["O", 0.0066, 0.9757, 0.681], ["Sc", 0.0467, 0.1297, 0.7602], ["O", 0.4608, 0.4819, 0.6779], ["Ti", 0.0534, 0.1161, 0.8729], ["O", 0.4944, 0.5074, 0.8461], ["Ti", 0.2634, 0.0364, 0.7628], ["N", 0.1541, 0.3751, 0.681], ["N", 0.6787, 0.1093, 0.7375], ["O", 0.6363, 0.2949, 0.9568], ["Ti", 0.5288, 0.9852, 0.7711], ["N", 0.3224, 0.836, 0.9085], ["O", 0.9969, 0.9436, 0.8594], ["Sc", 0.2728, 0.782, 0.7103], ["N", 0.8212, 0.4036, 0.782], ["O", 0.3838, 0.7297, 0.8585], ["O", 0.8649, 0.3989, 0.7271], ["O", 0.5347, 0.5258, 0.9559], ["N", 0.3252, 0.2146, 0.9561], ["Ti", 0.6442, 0.1217, 0.9324], ["N", 0.5057, 0.6798, 0.9057], ["Ti", 0.8235, 0.8296, 0.701], ["Ti", 0.8971, 0.7686, 0.8855], ["O", 0.9561, 0.6806, 0.7897], ["O", 0.9699, 0.5065, 0.6781], ["O", 0.6197, 0.2292, 0.8619], ["O", 0.6993, 0.8308, 0.9587], ["O", 0.6679, 0.7932, 0.8486], ["Ti", 0.9836, 0.3425, 0.6998], ["N", 0.5125, 0.0096, 0.6838], ["O", 0.6207, 0.1394, 0.7984], ["O", 0.8721, 0.6292, 0.735], ["O", 0.6767, 0.7436, 0.7327], ["N", 0.0578, 0.55, 0.904], ["Ti", 0.1771, 0.0049, 0.7015], ["N", 0.8162, 0.6742, 0.6809], ["O", 0.6881, 0.4567, 0.8227], ["N", 0.0687, 0.7961, 0.9014], ["O", 0.1566, 0.3415, 0.9561], ["N", 0.8565, 0.6699, 0.8479], ["N", 0.6333, 0.9766, 0.9102], ["Sc", 0.7627, 0.9746, 0.8179], ["Ti", 0.4449, 0.8213, 0.9341], ["Ti", 0.4002, 0.3525, 0.7393], ["O", 0.9297, 0.9302, 0.7378], ["Sc", 0.0051, 0.3666, 0.9257], ["O", 0.4676, 0.1201, 0.9155], ["Ti", 0.1588, 0.7038, 0.8824], ["Sc", 0.5958, 0.3129, 0.7838], ["Ti", 0.9657, 0.5532, 0.758], ["Ti", 0.5145, 0.7087, 0.7563], ["Sc", 0.2647, 0.6797, 0.8157]]}, "structure_after_r2scan": {"lattice_angstrom": [[9.567, 5.524, 0.0], [-9.567, 5.524, 0.0], [0.0, 0.0, 43.995]], "sites_fractional": [["Ga", 0.9981, 0.5026, 0.6363], ["Ga", 0.1678, 0.835, 0.6365], ["Ga", 0.0021, 0.9995, 0.6383], ["Ga", 0.1643, 0.3371, 0.6389], ["Ga", 0.3337, 0.67, 0.6362], ["Ga", 0.3373, 0.1662, 0.6395], ["Ga", 0.4984, 0.4994, 0.6366], ["Ga", 0.6693, 0.8377, 0.6372], ["Ga", 0.5, 0.0006, 0.6403], ["Ga", 0.6678, 0.334, 0.6371], ["Ga", 0.832, 0.6691, 0.6378], ["Ga", 0.8352, 0.1698, 0.6378], ["N", 0.1661, 0.6677, 0.6227], ["N", 0.3365, 0.0016, 0.623], ["N", 0.1695, 0.1692, 0.6254], ["N", 0.332, 0.5018, 0.6223], ["N", 0.5028, 0.8368, 0.6235], ["N", 0.4998, 0.3324, 0.6235], ["N", 0.6649, 0.6691, 0.6232], ["N", 0.8378, 0.0035, 0.6235], ["N", 0.6666, 0.1663, 0.6237], ["N", 0.8312, 0.5025, 0.6224], ["N", 0.0001, 0.8337, 0.6226], ["N", 0.9991, 0.3361, 0.6224], ["Ga", 0.1665, 0.6667, 0.5784], ["Ga", 0.3346, 0.0007, 0.579], ["Ga", 0.1674, 0.1673, 0.5798], ["Ga", 0.3326, 0.4999, 0.5786], ["Ga", 0.5007, 0.8345, 0.579], ["Ga", 0.4996, 0.3326, 0.579], ["Ga", 0.6665, 0.6671, 0.5788], ["Ga", 0.8345, 0.0009, 0.579], ["Ga", 0.6664, 0.1661, 0.5793], ["Ga", 0.8329, 0.5004, 0.5785], ["Ga", 0.9999, 0.8333, 0.5787], ["Ga", 0.0001, 0.3336, 0.5786], ["N", 0.0, 0.5, 0.5642], ["N", 0.1667, 0.8333, 0.5642], ["N", 0.0, 0.0, 0.5642], ["N", 0.1667, 0.3333, 0.5642], ["N", 0.3333, 0.6667, 0.5642], ["N", 0.3333, 0.1667, 0.5642], ["N", 0.5, 0.5, 0.5642], ["N", 0.6667, 0.8333, 0.5642], ["N", 0.5, 0.0, 0.5642], ["N", 0.6667, 0.3333, 0.5642], ["N", 0.8333, 0.6667, 0.5642], ["N", 0.8333, 0.1667, 0.5642], ["Ga", 0.0, 0.5, 0.5197], ["Ga", 0.1667, 0.8333, 0.5197], ["Ga", 0.0, 0.0, 0.5197], ["Ga", 0.1667, 0.3333, 0.5197], ["Ga", 0.3333, 0.6667, 0.5197], ["Ga", 0.3333, 0.1667, 0.5197], ["Ga", 0.5, 0.5, 0.5197], ["Ga", 0.6667, 0.8333, 0.5197], ["Ga", 0.5, 0.0, 0.5197], ["Ga", 0.6667, 0.3333, 0.5197], ["Ga", 0.8333, 0.6667, 0.5197], ["Ga", 0.8333, 0.1667, 0.5197], ["N", 0.1667, 0.6667, 0.5051], ["N", 0.3333, 1.0, 0.5051], ["N", 0.1667, 0.1667, 0.5051], ["N", 0.3333, 0.5, 0.5051], ["N", 0.5, 0.8333, 0.5051], ["N", 0.5, 0.3333, 0.5051], ["N", 0.6667, 0.6667, 0.5051], ["N", 0.8333, 1.0, 0.5051], ["N", 0.6667, 0.1667, 0.5051], ["N", 0.8333, 0.5, 0.5051], ["N", 0.0, 0.8333, 0.5051], ["N", 1.0, 0.3333, 0.5051], ["Ga", 0.1667, 0.6667, 0.4607], ["Ga", 0.3333, 1.0, 0.4607], ["Ga", 0.1667, 0.1667, 0.4607], ["Ga", 0.3333, 0.5, 0.4607], ["Ga", 0.5, 0.8333, 0.4607], ["Ga", 0.5, 0.3333, 0.4607], ["Ga", 0.6667, 0.6667, 0.4607], ["Ga", 0.8333, 1.0, 0.4607], ["Ga", 0.6667, 0.1667, 0.4607], ["Ga", 0.8333, 0.5, 0.4607], ["Ga", 0.0, 0.8333, 0.4607], ["Ga", 1.0, 0.3333, 0.4607], ["N", 0.0, 0.5, 0.4461], ["N", 0.1667, 0.8333, 0.4461], ["N", 0.0, 0.0, 0.4461], ["N", 0.1667, 0.3333, 0.4461], ["N", 0.3333, 0.6667, 0.4461], ["N", 0.3333, 0.1667, 0.4461], ["N", 0.5, 0.5, 0.4461], ["N", 0.6667, 0.8333, 0.4461], ["N", 0.5, 0.0, 0.4461], ["N", 0.6667, 0.3333, 0.4461], ["N", 0.8333, 0.6667, 0.4461], ["N", 0.8333, 0.1667, 0.4461], ["Ga", 0.0, 0.5, 0.4016], ["Ga", 0.1667, 0.8333, 0.4016], ["Ga", 0.0, 0.0, 0.4016], ["Ga", 0.1667, 0.3333, 0.4016], ["Ga", 0.3333, 0.6667, 0.4016], ["Ga", 0.3333, 0.1667, 0.4016], ["Ga", 0.5, 0.5, 0.4016], ["Ga", 0.6667, 0.8333, 0.4016], ["Ga", 0.5, 0.0, 0.4016], ["Ga", 0.6667, 0.3333, 0.4016], ["Ga", 0.8333, 0.6667, 0.4016], ["Ga", 0.8333, 0.1667, 0.4016], ["N", 0.1667, 0.6667, 0.3871], ["N", 0.3333, 1.0, 0.3871], ["N", 0.1667, 0.1667, 0.3871], ["N", 0.3333, 0.5, 0.3871], ["N", 0.5, 0.8333, 0.3871], ["N", 0.5, 0.3333, 0.3871], ["N", 0.6667, 0.6667, 0.3871], ["N", 0.8333, 1.0, 0.3871], ["N", 0.6667, 0.1667, 0.3871], ["N", 0.8333, 0.5, 0.3871], ["N", 0.0, 0.8333, 0.3871], ["N", 1.0, 0.3333, 0.3871], ["H", 0.3333, 1.0, 0.3639], ["H", 0.1667, 0.1667, 0.3639], ["H", 0.3333, 0.5, 0.3639], ["H", 0.5, 0.8333, 0.3639], ["H", 0.6667, 0.6667, 0.3639], ["H", 0.6667, 0.1667, 0.3639], ["H", 0.8333, 0.5, 0.3639], ["H", 0.0, 0.8333, 0.3639], ["H", 1.0, 0.3333, 0.3639], ["Ga", 0.9951, 0.4979, 0.9985], ["Ga", 0.1487, 0.8203, 0.9988], ["Ga", 0.9991, 0.0009, 0.0017], ["Ga", 0.1644, 0.3327, 0.0002], ["Ga", 0.333, 0.6639, 0.0003], ["Ga", 0.331, 0.1693, 0.9983], ["Ga", 0.5099, 0.5018, 0.9998], ["Ga", 0.6689, 0.8301, 0.0013], ["Ga", 0.4967, 0.9936, 0.0017], ["Ga", 0.665, 0.3286, 0.9988], ["Ga", 0.857, 0.6748, 0.9993], ["Ga", 0.8292, 0.1629, 0.0002], ["N", 0.1646, 0.6613, 0.0145], ["N", 0.3257, 0.9946, 0.0116], ["N", 0.1666, 0.1689, 0.015], ["N", 0.3373, 0.4963, 0.0138], ["N", 0.5016, 0.8291, 0.0155], ["N", 0.501, 0.3316, 0.014], ["N", 0.6779, 0.6666, 0.0135], ["N", 0.8309, 0.9997, 0.0153], ["N", 0.6639, 0.1636, 0.0146], ["N", 0.829, 0.4955, 0.0142], ["N", 0.0019, 0.8427, 0.0182], ["N", 0.9971, 0.3306, 0.0139], ["Ga", 0.1661, 0.6659, 0.0587], ["Ga", 0.3308, 0.9989, 0.0578], ["Ga", 0.1668, 0.167, 0.059], ["Ga", 0.3339, 0.4993, 0.0586], ["Ga", 0.5002, 0.8325, 0.0594], ["Ga", 0.5003, 0.3331, 0.0585], ["Ga", 0.6691, 0.6666, 0.0585], ["Ga", 0.8333, 0.0001, 0.0593], ["Ga", 0.6668, 0.167, 0.059], ["Ga", 0.8325, 0.4994, 0.0585], ["Ga", 0.0, 0.8344, 0.0606], ["Ga", 0.9997, 0.3333, 0.0586], ["N", 0.0, 0.5, 0.0736], ["N", 0.1667, 0.8333, 0.0736], ["N", 0.0, 0.0, 0.0736], ["N", 0.1667, 0.3333, 0.0736], ["N", 0.3333, 0.6667, 0.0736], ["N", 0.3333, 0.1667, 0.0736], ["N", 0.5, 0.5, 0.0736], ["N", 0.6667, 0.8333, 0.0736], ["N", 0.5, 0.0, 0.0736], ["N", 0.6667, 0.3333, 0.0736], ["N", 0.8333, 0.6667, 0.0736], ["N", 0.8333, 0.1667, 0.0736], ["Ga", 0.0, 0.5, 0.1181], ["Ga", 0.1667, 0.8333, 0.1181], ["Ga", 0.0, 0.0, 0.1181], ["Ga", 0.1667, 0.3333, 0.1181], ["Ga", 0.3333, 0.6667, 0.1181], ["Ga", 0.3333, 0.1667, 0.1181], ["Ga", 0.5, 0.5, 0.1181], ["Ga", 0.6667, 0.8333, 0.1181], ["Ga", 0.5, 0.0, 0.1181], ["Ga", 0.6667, 0.3333, 0.1181], ["Ga", 0.8333, 0.6667, 0.1181], ["Ga", 0.8333, 0.1667, 0.1181], ["N", 0.1667, 0.6667, 0.1326], ["N", 0.3333, 1.0, 0.1326], ["N", 0.1667, 0.1667, 0.1326], ["N", 0.3333, 0.5, 0.1326], ["N", 0.5, 0.8333, 0.1326], ["N", 0.5, 0.3333, 0.1326], ["N", 0.6667, 0.6667, 0.1326], ["N", 0.8333, 1.0, 0.1326], ["N", 0.6667, 0.1667, 0.1326], ["N", 0.8333, 0.5, 0.1326], ["N", 0.0, 0.8333, 0.1326], ["N", 1.0, 0.3333, 0.1326], ["Ga", 0.1667, 0.6667, 0.1771], ["Ga", 0.3333, 1.0, 0.1771], ["Ga", 0.1667, 0.1667, 0.1771], ["Ga", 0.3333, 0.5, 0.1771], ["Ga", 0.5, 0.8333, 0.1771], ["Ga", 0.5, 0.3333, 0.1771], ["Ga", 0.6667, 0.6667, 0.1771], ["Ga", 0.8333, 1.0, 0.1771], ["Ga", 0.6667, 0.1667, 0.1771], ["Ga", 0.8333, 0.5, 0.1771], ["Ga", 0.0, 0.8333, 0.1771], ["Ga", 1.0, 0.3333, 0.1771], ["N", 0.0, 0.5, 0.1917], ["N", 0.1667, 0.8333, 0.1917], ["N", 0.0, 0.0, 0.1917], ["N", 0.1667, 0.3333, 0.1917], ["N", 0.3333, 0.6667, 0.1917], ["N", 0.3333, 0.1667, 0.1917], ["N", 0.5, 0.5, 0.1917], ["N", 0.6667, 0.8333, 0.1917], ["N", 0.5, 0.0, 0.1917], ["N", 0.6667, 0.3333, 0.1917], ["N", 0.8333, 0.6667, 0.1917], ["N", 0.8333, 0.1667, 0.1917], ["Ga", 0.0, 0.5, 0.2361], ["Ga", 0.1667, 0.8333, 0.2361], ["Ga", 0.0, 0.0, 0.2361], ["Ga", 0.1667, 0.3333, 0.2361], ["Ga", 0.3333, 0.6667, 0.2361], ["Ga", 0.3333, 0.1667, 0.2361], ["Ga", 0.5, 0.5, 0.2361], ["Ga", 0.6667, 0.8333, 0.2361], ["Ga", 0.5, 0.0, 0.2361], ["Ga", 0.6667, 0.3333, 0.2361], ["Ga", 0.8333, 0.6667, 0.2361], ["Ga", 0.8333, 0.1667, 0.2361], ["N", 0.1667, 0.6667, 0.2507], ["N", 0.3333, 1.0, 0.2507], ["N", 0.1667, 0.1667, 0.2507], ["N", 0.3333, 0.5, 0.2507], ["N", 0.5, 0.8333, 0.2507], ["N", 0.5, 0.3333, 0.2507], ["N", 0.6667, 0.6667, 0.2507], ["N", 0.8333, 1.0, 0.2507], ["N", 0.6667, 0.1667, 0.2507], ["N", 0.8333, 0.5, 0.2507], ["N", 0.0, 0.8333, 0.2507], ["N", 1.0, 0.3333, 0.2507], ["H", 0.3333, 1.0, 0.2739], ["H", 0.1667, 0.1667, 0.2739], ["H", 0.3333, 0.5, 0.2739], ["H", 0.5, 0.8333, 0.2739], ["H", 0.6667, 0.6667, 0.2739], ["H", 0.6667, 0.1667, 0.2739], ["H", 0.8333, 0.5, 0.2739], ["H", 0.0, 0.8333, 0.2739], ["H", 1.0, 0.3333, 0.2739], ["O", 0.8536, 0.1883, 0.6796], ["Ti", 0.772, 0.1956, 0.8656], ["O", 0.344, 0.1377, 0.682], ["Ti", 0.3329, 0.5126, 0.6936], ["N", 0.7902, 0.6182, 0.918], ["N", 0.4273, 0.2187, 0.8285], ["Ti", 0.8197, 0.5068, 0.6984], ["Ti", 0.4884, 0.2725, 0.9321], ["N", 0.0061, 0.2733, 0.74], ["Ti", 0.6095, 0.9472, 0.7074], ["Ti", 0.6902, 0.6426, 0.8263], ["N", 0.008, 0.7217, 0.9677], ["Sc", 0.3499, 0.4992, 0.9383], ["Sc", 0.8218, 0.7369, 0.7641], ["N", 0.3427, 0.6586, 0.9582], ["O", 0.2583, 0.4182, 0.898], ["O", 0.2385, 0.4744, 0.8379], ["Ti", 0.8398, 0.9931, 0.9355], ["Ti", 0.3691, 0.5363, 0.8695], ["Ti", 0.2743, 0.9666, 0.8992], ["N", 0.365, 0.4989, 0.7356], ["O", 0.4548, 0.1073, 0.7562], ["O", 0.1262, 0.9978, 0.7915], ["Sc", 0.3268, 0.3386, 0.8168], ["O", 0.9886, 0.1534, 0.9111], ["Ti", 0.1849, 0.4682, 0.7635], ["O", 0.9428, 0.4497, 0.9583], ["N", 0.075, 0.4964, 0.7926], ["O", 0.703, 0.8698, 0.6802], ["Ti", 0.959, 0.6156, 0.933], ["O", 0.673, 0.3428, 0.6795], ["Ti", 0.5524, 0.3409, 0.8549], ["O", 0.3664, 0.8862, 0.7995], ["Sc", 0.0363, 0.3044, 0.8221], ["O", 0.568, 0.3564, 0.7324], ["O", 0.8921, 0.3574, 0.8435], ["O", 0.1369, 0.5781, 0.735], ["O", 0.1812, 0.8452, 0.678], ["O", 0.6337, 0.6194, 0.7867], ["O", 0.1692, 0.3076, 0.7867], ["O", 0.8006, 0.2545, 0.905], ["O", 0.355, 0.6104, 0.7843], ["O", 0.1554, 0.2159, 0.8437], ["O", 0.5036, 0.3601, 0.8964], ["O", 0.8943, 0.1233, 0.8527], ["Ti", 0.5697, 0.8342, 0.8749], ["Ti", 0.8311, 0.2336, 0.7597], ["Sc", 0.4671, 0.048, 0.8334], ["N", 0.4618, 0.8185, 0.7358], ["O", 0.8474, 0.8347, 0.8062], ["N", 0.9952, 0.0159, 0.9584], ["Ti", 0.8987, 0.5159, 0.8213], ["O", 0.6233, 0.9922, 0.8485], ["Sc", 0.5423, 0.1795, 0.7095], ["O", 0.3359, 0.6749, 0.6787], ["N", 0.1983, 0.894, 0.7333], ["O", 0.8041, 0.8546, 0.9059], ["O", 0.2884, 0.9531, 0.8601], ["O", 0.429, 0.3443, 0.7792], ["O", 0.0985, 0.6671, 0.8399], ["O", 0.8891, 0.1367, 0.7907], ["Sc", 0.0302, 0.838, 0.8218], ["Ti", 0.6647, 0.679, 0.9295], ["O", 0.8068, 0.1347, 0.9571], ["O", 0.1809, 0.0896, 0.9017], ["Ti", 0.1458, 0.1594, 0.9382], ["O", 0.6097, 0.8682, 0.7855], ["N", 0.2302, 0.1507, 0.7361], ["O", 0.5127, 0.9744, 0.9604], ["O", 0.0055, 0.9688, 0.6808], ["Sc", 0.0409, 0.1181, 0.7603], ["O", 0.4639, 0.4832, 0.6775], ["Ti", 0.0499, 0.1031, 0.8726], ["O", 0.492, 0.4932, 0.8458], ["Ti", 0.2607, 0.0296, 0.7619], ["N", 0.1564, 0.3707, 0.681], ["N", 0.6751, 0.0935, 0.7369], ["O", 0.6331, 0.2876, 0.9567], ["Ti", 0.5235, 0.9699, 0.7713], ["N", 0.3198, 0.8247, 0.9091], ["O", 0.9949, 0.9305, 0.8592], ["Sc", 0.263, 0.7679, 0.7108], ["N", 0.8168, 0.3886, 0.7821], ["O", 0.3829, 0.7188, 0.8584], ["O", 0.8617, 0.385, 0.7272], ["O", 0.5343, 0.5225, 0.9564], ["N", 0.3237, 0.2088, 0.9559], ["Ti", 0.6439, 0.1129, 0.9319], ["N", 0.5046, 0.6709, 0.9058], ["Ti", 0.8229, 0.8218, 0.7012], ["Ti", 0.8944, 0.7562, 0.8853], ["O", 0.953, 0.6665, 0.7901], ["O", 0.9708, 0.5011, 0.6784], ["O", 0.6168, 0.2138, 0.8614], ["O", 0.6961, 0.8266, 0.9586], ["O", 0.6664, 0.7788, 0.8489], ["Ti", 0.9847, 0.3364, 0.7001], ["N", 0.5122, 0.0009, 0.6835], ["O", 0.6168, 0.1257, 0.798], ["O", 0.8691, 0.6155, 0.7354], ["O", 0.673, 0.7337, 0.7324], ["N", 0.0592, 0.5376, 0.9058], ["Ti", 0.177, 0.9971, 0.7007], ["N", 0.8193, 0.6676, 0.6811], ["O", 0.6861, 0.4447, 0.8225], ["N", 0.0656, 0.7818, 0.9007], ["O", 0.1533, 0.3338, 0.9563], ["N", 0.8546, 0.6567, 0.8478], ["N", 0.634, 0.9703, 0.9093], ["Sc", 0.7616, 0.9606, 0.8176], ["Ti", 0.4456, 0.8122, 0.9342], ["Ti", 0.3983, 0.3419, 0.7394], ["O", 0.9261, 0.918, 0.7379], ["Sc", 0.9944, 0.3517, 0.9277], ["O", 0.4642, 0.1079, 0.9154], ["Ti", 0.1566, 0.6886, 0.8831], ["Sc", 0.5909, 0.2993, 0.7848], ["Ti", 0.9605, 0.5371, 0.7587], ["Ti", 0.5116, 0.6958, 0.7564], ["Sc", 0.2644, 0.6681, 0.8165]]}, "definitions": "The barrier for holes is the channel's valence edge less the insulator's, and that for electrons is the insulator's conduction edge less the channel's. By our own rule, the glass's valence edge passes over one filled level for every 20 anions, which in oxides usually puts it 0.2 to 0.7 eV under the highest, and with nitrogen can put it further. Its conduction edge passes over up to as many empty levels that are spread over fewer than ten atoms.", "run_times": ["r²SCAN and HSE06 on the channel's crystal (4 atoms): 11 s on 16 vCPUs (Intel Xeon).", "melt, quench and vibrations of the glass with PET-MAD, 6 runs (107 atoms): 2,523 to 2,847 s each on 4 vCPUs (AMD EPYC).", "r²SCAN relaxation of the glass in the DFT code, 6 runs (107 atoms): 175 to 436 s each on 16 vCPUs (AMD EPYC).", "levels of the glass in the DFT code, once with HSE06 and twice with dielectric-dependent PBE0, 6 runs (107 atoms): 275 to 639 s each on 16 vCPUs (AMD EPYC, Intel Xeon).", "melt and quench of the insulator on the channel with PET-MAD, 10 runs (288 atoms): 622 to 2,831 s each on 16 vCPUs (AMD EPYC, Intel Xeon).", "r²SCAN relaxation of the stack in the DFT code, 10 runs (378 atoms): 328 to 604 s each on 16 vCPUs (AMD EPYC)."]}